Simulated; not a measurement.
{"formula": "Pr(SO4)Cl", "space_group": "P2_1/c", "property": "refractive index and optical absorption", "method": {"name": "r²SCAN by independent particles, moved to HSE06's gap, without excitons, local fields, phonons or spin–orbit coupling", "program": "our DFT code"}, "notes": ["The 4f electrons of Pr are held in the core, so every transition from or to them is missing, and the real crystal can absorb light below these onsets.", "The onsets share the error of HSE06's gap. In our tests on 19 crystals other than halides to which it gave over 6 eV, HSE06 missed the measured gap, mostly an edge of absorption, by 0.65 eV on average, and was usually too narrow.", "The remaining notes are on the crystal's structure and ground state.", "Pr is calculated as trivalent, with its 4f electrons held in the core, so their moment and levels are left out. Its PAW file is pslibrary's, regenerated with an added f projector that was set by agreement with VASP.", "Pr's filled 4f level can really lie above the anions' bands, and narrow the gap greatly.", "The gap in r²SCAN is usually too narrow, unless a real 4f level lies inside it."], "structure": {"cell": {"a": 6.702, "b": 8.12, "c": 8.584, "beta": 114.07}, "sites": [["Pr", "4e", 0.1141, 0.1954, 0.2243], ["S", "4e", 0.278, 0.583, 0.0652], ["Cl", "4e", 0.2324, 0.0358, 0.9717], ["O", "4e", 0.1273, 0.6854, 0.112], ["O", "4e", 0.1768, 0.5821, 0.8726], ["O", "4e", 0.2892, 0.0877, 0.6236], ["O", "4e", 0.494, 0.6573, 0.1266]], "relaxed_in": "r²SCAN", "starting_structure": "a calculated one from the Materials Project"}, "values": {"refractive_index_at_long_wavelengths": 1.77, "electronic_permittivity": 3.15, "refractive_index_at_589_nm": 1.8, "refractive_index_at_589_nm_by_polarisation": {"at 13° from a": 1.78, "at 37° from c": 1.79, "along b": 1.81}, "birefringence_at_long_wavelengths": 0.031, "birefringence_at_589_nm": 0.033, "abbe_number": 53, "onset_of_direct_absorption_at_1_per_μm_eV": 6.69, "onset_above_band_gap_eV": 0.42, "onset_of_direct_absorption_at_10_per_μm_eV": 7.02, "direct_absorption_at_589_nm_per_μm": 0, "efficiency_of_an_ideal_solar_cell_0.5_μm_thick_by_direct_absorption_percent": 0.0}, "ground_state": {"method": "r²SCAN", "program": "our DFT code", "energy_above_hull_meV_per_atom": 0, "magnetic_order_without_4f_moments": "none"}, "notes_on_the_results": {"notes": ["Every transition is moved up by 0.93 eV, which makes the least direct gap 6.27 eV, as in HSE06. That is also its band gap.", "The transition across r²SCAN's least direct gap, at Γ, is forbidden or nearly so: its Kane energy 2|p|²/m is under 0.01 eV. The first transition at that point whose mean Kane energy is 1 eV or more lies 1.41 eV higher.", "Direct absorption that is under 1 per μm, but can still matter in a thick piece, begins at the least direct gap of 6.27 eV.", "Some polarisation reaches 1 per μm at 6.65 eV, and at 6.80 eV all of them do, a spread of 0.14 eV. The first polarisation lies perpendicular to the bc plane and the last at 15° from c, 77° apart.", "Up to 13 eV, the mean ε₂, smoothed, has peaks of 5.0 at 8.8 eV and 3.4 at 11.7 eV."], "on_the_method": {"known_error": "We have no test with 4f electrons held in the core, and in our tests on 54 other crystals with direct gaps over 1.2 eV, it missed the refractive index measured below the gap by 3% on average."}}, "run_times": {"this_property": ["Our DFT code, HSE06 single point with band energies (28 atoms, 20 k-points, bands at 7 k-points): 5.5 min on 16 vCPUs (AMD EPYC).", "Our DFT code, r²SCAN single point with independent-particle optics, 2 runs (28 atoms, 48 k-points): 16 s (1 k-point for the optics, 75 empty bands) and 4.0 min (109 empty bands) on 16 vCPUs (AMD EPYC).", "Together these used 2.6 vCPU-hours."]}}